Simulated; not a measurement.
{"formula": "KBe2ScF8", "space_group": "C2/m", "property": "spin–orbit splittings at the band edges", "method": {"name": "r²SCAN with spin–orbit coupling", "program": "dft", "known_error": "In our tests on 11 semiconductors with no atom heavier than tellurium, r²SCAN's split-off energies were typically 5% under the measured ones (in Carrier and Wei, arXiv:cond-mat/0403409), while its gaps are usually too narrow, and its spin splittings have had only one test against measurement (Sakano et al., arXiv:1205.3005)."}, "notes": ["The bands, and so the gap, were made self-consistent with spin–orbit coupling, with no atom moved.", "The crystal has an inversion, which with time reversal keeps every level twofold, so no band's spins are split.", "Coordinates of k are in the reciprocal axes of the conventional cell.", "The remaining notes are on the crystal's structure and ground state.", "The gap of a halide in r²SCAN is typically 25 to 35% too narrow, by our tests."], "values": {"r²SCAN_gap_without_the_coupling_eV": 6.57, "r²SCAN_gap_with_the_coupling_eV": 6.57, "valence_top_at": "Γ", "conduction_bottom_at": "zone-boundary point k = (1, 0, 0)", "valence_spin_splitting_meV": 0, "valence_spin_splitting_coefficient_α_eV_Å": 0, "conduction_spin_splitting_meV": 0, "conduction_spin_splitting_coefficient_α_eV_Å": 0}, "structure": {"cell": {"a": 8.262, "b": 5.328, "c": 7.844, "beta": 93.56}, "sites": [["K", "2a", 0, 0, 0], ["Be", "4i", 0.3693, 0, 0.7169], ["Sc", "2c", 0, 0, 0.5], ["F", "4i", 0.2377, 0, 0.5629], ["F", "4i", 0.3058, 0, 0.8884], ["F", "8j", 0.0239, 0.2604, 0.3154]], "relaxed_in": "r²SCAN", "starting_structure": "a calculated one from the Alexandria database"}, "ground_state": {"method": "r²SCAN", "program": "dft", "energy_above_hull_meV_per_atom": 27, "magnetic_order": "none"}, "notes_on_the_results": {"notes": ["Without the coupling, the conduction edge at the zone-boundary point k = (1, 0, 0) has three levels within 98 meV. With it, the second pair of levels there lies 86 meV higher than the first, and the third 106 meV higher. The closest fit to one threefold level has a split-off energy of 26 meV. That doesn't count as a value, since unrelated levels can fit so small an energy by chance.", "Without the coupling, the valence edge isn't a threefold level that lies clear of the other bands, so it gets no split-off energy."]}, "run_times": {"this_property": ["r²SCAN+SOC single point with band energies (12 atoms, 48 k-points, with a search for the band edges over many further k-points): 8 s on 16 vCPUs (Intel Xeon)."]}}